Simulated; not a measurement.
{"formula": "Zr2VAgN", "space_group": "P4/mmm", "property": "electric field gradients and quadrupole couplings", "method": {"name": "r²SCAN", "program": "dft", "known_error": "In our tests on 74 crystals, none a known magnet or with a U, 83 quadrupole couplings lay typically 10% from the measured ones, but small ones can be far off, and in four salts with nearly degenerate d orbitals Fe's Mössbauer splittings were mostly 1.6 to 3 times too large."}, "notes": ["The gradients are for atoms at rest. Vzz is the tensor's principal value of largest size. A coupling is the size of eQVzz/h, for the isotope's tabulated quadrupole moment Q (Stone, IAEA, INDC(NDS)-0833, 2021).", "The gradients are those of the magnetic state, whose order, uneven filling of the orbitals or slight distortion can give a site a gradient or an asymmetry that the structure's symmetry forbids. Where it makes a site's atoms differ, the largest is given. An NQR line leaves out the hyperfine field of that order, which would split it.", "The remaining notes are on the crystal's structure and ground state.", "r²SCAN can give a metal moments that are too large, or that the real one lacks, and can choose the wrong order."], "caution": "Some of these results are doubtful; see the notes after them.", "structure": {"cell": {"a": 4.489, "c": 4.008}, "sites": [["Zr", "2e", 0, 0.5, 0.5], ["V", "1a", 0, 0, 0], ["Ag", "1c", 0.5, 0.5, 0], ["N", "1b", 0, 0, 0.5]], "relaxed_in": "r²SCAN", "starting_structure": "a calculated one from the Alexandria database"}, "values": {"sites": {"Zr": {"Vzz_1e21_V_per_m2": -12.2, "asymmetry": 0.15, "isotope": "91Zr", "quadrupole_coupling_size_MHz": 52.1, "highest_NQR_line_MHz": 15.6}, "V": {"Vzz_1e21_V_per_m2": -10.6, "asymmetry": 0.0, "Vzz_axis": "along c (towards a neighbouring N)", "isotope": "51V", "quadrupole_coupling_size_MHz": 13.3, "highest_NQR_line_MHz": 2.84}, "Ag": {"Vzz_1e21_V_per_m2": -1.36, "asymmetry": 0.0}, "N": {"Vzz_1e21_V_per_m2": -0.5, "asymmetry": 0.0, "isotope": "14N", "quadrupole_coupling_size_MHz": 0.245, "highest_NQR_line_MHz": 0.184}}}, "ground_state": {"method": "r²SCAN", "program": "dft", "energy_above_hull_meV_per_atom": 56, "magnetic_order": "antiferromagnetic"}, "notes_on_the_results": {"notes": ["By Löwdin's projections, V's d orbitals hold 3.84 electrons, and dxy + dx²−y² − (dxz + dyz)/2 − dz² is −0.01, with z along the axis of Vzz. These counts move charge from anions to cations, so they compare only between sites with like neighbours, and to about 0.03 electron. A positive imbalance makes Vzz more positive, but uneven p orbitals, which aren't counted, often outweigh it.", "At Zr, Ag and N, a coarser mesh of k-points may change the gradient by up to a quarter, or by 0.04 × 10²¹ V/m² where it is small."]}, "run_times": {"this_property": ["r²SCAN single point with electric field gradients, 2 runs (10 atoms, spin-polarised): 24 s (2,268 k-points) and 24 s (1,152 k-points) on 16 vCPUs (AMD EPYC).", "r²SCAN single point (10 atoms, 512 k-points, spin-polarised): 36 s on 4 vCPUs (AMD EPYC).", "Together these used 15 vCPU-minutes."]}}